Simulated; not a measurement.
{"formula": "Sn4PSe3", "space_group": "P2/c", "property": "Mössbauer parameters", "of": {"nucleus": "119Sn"}, "method": {"name": "r²SCAN+rVV10", "program": "dft", "known_error": "In our tests its isomer shifts missed 27 measured ones by 0.12 mm/s on average, and its splittings were typically a quarter off, and too large for tin(II)."}, "notes": ["The parameters are for atoms at rest. Velocities are for the γ ray of 23.87 keV. The splitting has the sign of eQVzz, for the excited level's tabulated quadrupole moment Q of −132 mb (Stone, IAEA, INDC(NDS)-0833, 2021). A site's number counts its element's sites in the structure's order.", "The isomer shift is against CaSnO₃ or SnO₂, from the density at the nucleus by a straight line that is fitted to the measured shifts of 27 sites. How well it ranks similar crystals hasn't been tested.", "Spin–orbit coupling is left out, which can move the gradients at and beside Sn. In our tests it moved some heavy elements' by next to nothing, and Bi's in Bi₂Se₃ by over half."], "structure": {"cell": {"a": 7.196, "b": 8.318, "c": 7.144, "beta": 109.7}, "sites": [["Sn", "4g", 0.2311, 0.1152, 0.004], ["Sn", "4g", 0.2464, 0.3644, 0.4888], ["P", "2e", 0, 0.1235, 0.25], ["Se", "2e", 0, 0.6259, 0.25], ["Se", "2f", 0.5, 0.375, 0.25], ["Se", "2f", 0.5, 0.8753, 0.25]], "relaxed_in": "r²SCAN+rVV10", "starting_structure": "a calculated one from the Alexandria database"}, "values": {"sites": {"Sn1": {"isomer_shift_mm_per_s": 3.25, "quadrupole_splitting_mm_per_s": -0.45, "Vzz_1e21_V_per_m2": 5.25, "asymmetry": 0.39, "Vzz_axis": "towards a neighbouring Se"}, "Sn2": {"isomer_shift_mm_per_s": 3.38, "quadrupole_splitting_mm_per_s": 0.41, "Vzz_1e21_V_per_m2": -4.88, "asymmetry": 0.13, "Vzz_axis": "along its bonds to P and Se"}}, "mean_isomer_shift_mm_per_s": 3.31}, "ground_state": {"method": "r²SCAN+rVV10", "program": "dft", "energy_above_hull_meV_per_atom": 63, "magnetic_order": "none"}, "notes_on_the_results": {"notes": ["By Löwdin's projections, Sn1's valence shell holds 1.77 s and 1.88 p electrons, of which the p orbital along the axis of Vzz holds 0.60 electrons, and the two across it 0.64 each on average; Sn2's valence shell holds 1.80 s and 1.84 p electrons, of which the p orbital along the axis of Vzz holds 0.64 electrons, and the two across it 0.60 each on average. These counts move charge from anions to cations, so they compare only between sites with like neighbours, and to about 0.03 electron. In our tests an imbalance of under 0.2 electron followed the gradient poorly. In a few test crystals an s electron was worth about +3.6 mm/s of shift, and a p electron −0.4."]}, "run_times": {"this_property": ["r²SCAN+rVV10 single point with electric field gradients, 2 runs (16 atoms): 33 s (210 k-points) and 1.9 min (480 k-points) on 16 vCPUs (Intel Xeon).", "r²SCAN+rVV10 single point (16 atoms, 210 k-points): 45 s on 16 vCPUs (Intel Xeon).", "Together these used 51 vCPU-minutes."]}}